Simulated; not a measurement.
{"material": "amorphous Ga₀.₆Y₀.₄O₁.₂₉N₀.₁₄ on 4H-SiC", "family": "amorphous insulators on GaN and silicon carbide", "design": {"channel": "4H-SiC", "host": "Ga", "guest": "Y", "share": 0.4, "nitrogen": 0.1}, "what": "one periodic stack of amorphous Ga₀.₆Y₀.₄O₁.₂₉N₀.₁₄ and 4H-SiC(0001), with two interfaces", "formula": "Ga27Y18C120H24N7O69Si120", "method": "Quenched from the melt with the learned potential PET-MAD, and partly relaxed in r²SCAN with the channel's inner planes held. The barriers use this stack's line-up, HSE06 edges for the channel, and dielectric-dependent PBE0 edges for the vibrating glass. The channel is two mirrored halves, whose backs are capped with hydrogen and face each other across a gap.", "check_against_measurements": {"summary": "Barriers for holes were compared with 18 photoemission values from three groups, mostly of simple oxides on GaN. A change of insulator within one group's values was 0.63 eV off, against 1.03 eV for predicting no change, but among the metal oxides alone it was hardly better than predicting no change. Barriers for electrons failed the same check (1.6 eV off, no better than no change), and oxynitrides, the interface's own dipole and the other properties are unchecked.", "properties": {"barrier for holes": {"bar": "missed, with an error in a change of 0.63 eV, where 0.5 was allowed and predicting no change gives 1.03", "least_change_taken_as_resolved": "0.65 eV"}}, "failed": {"barrier for electrons": "an error in a change of 1.63 eV, against a bar of 0.50 and 1.60 for predicting no change"}}, "known_limit": "Against 12 measured cases on GaN and SiC, ten of this method's conduction edges were within about 0.8 eV, as often high as low. MgO's was about 3 eV too low, and that of an oxide of Al and Ti 1.5 eV too high. So a change in the barrier for electrons between insulators was no better than predicting none.", "caveats": ["By our own rule, a cell is partly crystallised if its cations' strongest Bragg peak is over half a perfect crystal's. Glassy ones have 0.15 to 0.4 of it, and some lie between.", "The hybrid's gaps of these glasses can miss those of real films by about 2 eV either way. Silica's is 9.9 eV against a measured 8.9 (Afanas'ev and Stesmans, 2000), and MgO's barriers on GaN are 2.3 eV for holes and 0.1 for electrons, against a measured 1.2 and 2.8 (Supardan and colleagues, 2019)."], "quench_ps": 14.1, "partly_crystallised": false, "strongest_bragg_peak_of_the_cations": 0.192, "barriers_ev": {"electrons": -0.552, "holes": 2.228}, "r2scan_gap_at_one_k_point_ev": 1.967, "largest_force_left_ev_angstrom": 0.183, "structure_from_learned_potential": {"lattice_angstrom": [[9.228, 5.328, 0.0], [-9.228, 5.328, 0.0], [0.0, 0.0, 46.17]], "sites_fractional": [["Si", 0.0016, 0.5024, 0.5942], ["Si", 0.1704, 0.8464, 0.5951], ["Si", 0.0003, 0.0016, 0.5945], ["Si", 0.1667, 0.335, 0.594], ["Si", 0.3359, 0.6715, 0.5956], ["Si", 0.336, 0.1725, 0.5933], ["Si", 0.5032, 0.5009, 0.5939], ["Si", 0.6644, 0.8298, 0.5931], ["Si", 0.5023, 0.0054, 0.5937], ["Si", 0.6704, 0.3353, 0.5916], ["Si", 0.8393, 0.6731, 0.5918], ["Si", 0.8331, 0.1639, 0.5934], ["C", 0.1685, 0.6724, 0.5826], ["C", 0.3361, 0.0057, 0.5796], ["C", 0.1668, 0.1687, 0.5802], ["C", 0.3358, 0.5036, 0.5814], ["C", 0.4997, 0.835, 0.5804], ["C", 0.5028, 0.336, 0.5797], ["C", 0.6674, 0.6658, 0.5792], ["C", 0.8331, 0.9985, 0.5804], ["C", 0.6699, 0.1683, 0.5793], ["C", 0.8376, 0.5032, 0.5795], ["C", 0.0045, 0.8395, 0.5794], ["C", 1.0, 0.3347, 0.5804], ["Si", 0.1671, 0.668, 0.54], ["Si", 0.3335, 0.0008, 0.5391], ["Si", 0.1663, 0.1666, 0.5393], ["Si", 0.334, 0.5011, 0.5397], ["Si", 0.4994, 0.8332, 0.5394], ["Si", 0.5002, 0.3337, 0.5388], ["Si", 0.6663, 0.6662, 0.5388], ["Si", 0.8334, 0.9996, 0.5392], ["Si", 0.6671, 0.1665, 0.5388], ["Si", 0.8344, 0.5004, 0.5388], ["Si", 0.0014, 0.835, 0.539], ["Si", 0.9997, 0.3335, 0.5393], ["C", 0.1667, 0.5, 0.5255], ["C", 0.3333, 0.8333, 0.5255], ["C", 0.1667, 1.0, 0.5255], ["C", 0.3333, 0.3333, 0.5255], ["C", 0.5, 0.6667, 0.5255], ["C", 0.5, 0.1667, 0.5255], ["C", 0.6667, 0.5, 0.5255], ["C", 0.8333, 0.8333, 0.5255], ["C", 0.6667, 1.0, 0.5255], ["C", 0.8333, 0.3333, 0.5255], ["C", 0.0, 0.6667, 0.5255], ["C", 0.0, 0.1667, 0.5255], ["Si", 0.1667, 0.5, 0.4845], ["Si", 0.3333, 0.8333, 0.4845], ["Si", 0.1667, 1.0, 0.4845], ["Si", 0.3333, 0.3333, 0.4845], ["Si", 0.5, 0.6667, 0.4845], ["Si", 0.5, 0.1667, 0.4845], ["Si", 0.6667, 0.5, 0.4845], ["Si", 0.8333, 0.8333, 0.4845], ["Si", 0.6667, 1.0, 0.4845], ["Si", 0.8333, 0.3333, 0.4845], ["Si", 0.0, 0.6667, 0.4845], ["Si", 0.0, 0.1667, 0.4845], ["C", 0.1667, 0.6667, 0.4708], ["C", 0.3333, 0.0, 0.4708], ["C", 0.1667, 0.1667, 0.4708], ["C", 0.3333, 0.5, 0.4708], ["C", 0.5, 0.8333, 0.4708], ["C", 0.5, 0.3333, 0.4708], ["C", 0.6667, 0.6667, 0.4708], ["C", 0.8333, 0.0, 0.4708], ["C", 0.6667, 0.1667, 0.4708], ["C", 0.8333, 0.5, 0.4708], ["C", 0.0, 0.8333, 0.4708], ["C", 0.0, 0.3333, 0.4708], ["Si", 0.1667, 0.6667, 0.4299], ["Si", 0.3333, 0.0, 0.4299], ["Si", 0.1667, 0.1667, 0.4299], ["Si", 0.3333, 0.5, 0.4299], ["Si", 0.5, 0.8333, 0.4299], ["Si", 0.5, 0.3333, 0.4299], ["Si", 0.6667, 0.6667, 0.4299], ["Si", 0.8333, 0.0, 0.4299], ["Si", 0.6667, 0.1667, 0.4299], ["Si", 0.8333, 0.5, 0.4299], ["Si", 0.0, 0.8333, 0.4299], ["Si", 0.0, 0.3333, 0.4299], ["C", 1.0, 0.5, 0.4164], ["C", 0.1667, 0.8333, 0.4164], ["C", 0.0, 0.0, 0.4164], ["C", 0.1667, 0.3333, 0.4164], ["C", 0.3333, 0.6667, 0.4164], ["C", 0.3333, 0.1667, 0.4164], ["C", 0.5, 0.5, 0.4164], ["C", 0.6667, 0.8333, 0.4164], ["C", 0.5, 1.0, 0.4164], ["C", 0.6667, 0.3333, 0.4164], ["C", 0.8333, 0.6667, 0.4164], ["C", 0.8333, 0.1667, 0.4164], ["Si", 1.0, 0.5, 0.3754], ["Si", 0.1667, 0.8333, 0.3754], ["Si", 0.0, 0.0, 0.3754], ["Si", 0.1667, 0.3333, 0.3754], ["Si", 0.3333, 0.6667, 0.3754], ["Si", 0.3333, 0.1667, 0.3754], ["Si", 0.5, 0.5, 0.3754], ["Si", 0.6667, 0.8333, 0.3754], ["Si", 0.5, 1.0, 0.3754], ["Si", 0.6667, 0.3333, 0.3754], ["Si", 0.8333, 0.6667, 0.3754], ["Si", 0.8333, 0.1667, 0.3754], ["C", 0.1667, 0.6667, 0.3618], ["C", 0.3333, 0.0, 0.3618], ["C", 0.1667, 0.1667, 0.3618], ["C", 0.3333, 0.5, 0.3618], ["C", 0.5, 0.8333, 0.3618], ["C", 0.5, 0.3333, 0.3618], ["C", 0.6667, 0.6667, 0.3618], ["C", 0.8333, 0.0, 0.3618], ["C", 0.6667, 0.1667, 0.3618], ["C", 0.8333, 0.5, 0.3618], ["C", 0.0, 0.8333, 0.3618], ["C", 0.0, 0.3333, 0.3618], ["H", 0.1667, 0.6667, 0.3386], ["H", 0.3333, 0.0, 0.3386], ["H", 0.1667, 0.1667, 0.3386], ["H", 0.3333, 0.5, 0.3386], ["H", 0.5, 0.8333, 0.3386], ["H", 0.5, 0.3333, 0.3386], ["H", 0.6667, 0.6667, 0.3386], ["H", 0.8333, 0.0, 0.3386], ["H", 0.6667, 0.1667, 0.3386], ["H", 0.8333, 0.5, 0.3386], ["H", 0.0, 0.8333, 0.3386], ["H", 0.0, 0.3333, 0.3386], ["Si", 0.9978, 0.5034, 1.0], ["Si", 0.1646, 0.8359, 0.9992], ["Si", 0.0001, 0.0098, 0.9967], ["Si", 0.1652, 0.3423, 0.0004], ["Si", 0.3345, 0.6753, 0.001], ["Si", 0.3348, 0.1666, 0.0008], ["Si", 0.4976, 0.5029, 0.0007], ["Si", 0.6671, 0.8369, 0.9995], ["Si", 0.4993, 0.0033, 0.0002], ["Si", 0.6652, 0.3355, 1.0], ["Si", 0.8289, 0.6662, 0.9978], ["Si", 0.8312, 0.1724, 0.0013], ["C", 0.1655, 0.6701, 0.0137], ["C", 0.3316, 0.0003, 0.0142], ["C", 0.1678, 0.1727, 0.0122], ["C", 0.3331, 0.5061, 0.0136], ["C", 0.5021, 0.8384, 0.0139], ["C", 0.4993, 0.3364, 0.0138], ["C", 0.6652, 0.6692, 0.0132], ["C", 0.8335, 0.0036, 0.013], ["C", 0.6636, 0.1701, 0.0142], ["C", 0.8312, 0.5023, 0.0132], ["C", 0.9967, 0.8378, 0.011], ["C", 0.9994, 0.3378, 0.0143], ["Si", 0.1664, 0.6674, 0.0545], ["Si", 0.3329, 0.9997, 0.0547], ["Si", 0.1663, 0.1672, 0.0539], ["Si", 0.3333, 0.501, 0.0547], ["Si", 0.5006, 0.8344, 0.0546], ["Si", 0.5002, 0.3339, 0.0546], ["Si", 0.6668, 0.6673, 0.0542], ["Si", 0.8336, 0.0001, 0.0541], ["Si", 0.6659, 0.1673, 0.0547], ["Si", 0.8329, 0.5005, 0.0542], ["Si", 0.999, 0.8343, 0.0532], ["Si", 0.0001, 0.3342, 0.0548], ["C", 0.1667, 0.5, 0.0681], ["C", 0.3333, 0.8333, 0.0681], ["C", 0.1667, 1.0, 0.0681], ["C", 0.3333, 0.3333, 0.0681], ["C", 0.5, 0.6667, 0.0681], ["C", 0.5, 0.1667, 0.0681], ["C", 0.6667, 0.5, 0.0681], ["C", 0.8333, 0.8333, 0.0681], ["C", 0.6667, 1.0, 0.0681], ["C", 0.8333, 0.3333, 0.0681], ["C", 0.0, 0.6667, 0.0681], ["C", 0.0, 0.1667, 0.0681], ["Si", 0.1667, 0.5, 0.1091], ["Si", 0.3333, 0.8333, 0.1091], ["Si", 0.1667, 1.0, 0.1091], ["Si", 0.3333, 0.3333, 0.1091], ["Si", 0.5, 0.6667, 0.1091], ["Si", 0.5, 0.1667, 0.1091], ["Si", 0.6667, 0.5, 0.1091], ["Si", 0.8333, 0.8333, 0.1091], ["Si", 0.6667, 1.0, 0.1091], ["Si", 0.8333, 0.3333, 0.1091], ["Si", 0.0, 0.6667, 0.1091], ["Si", 0.0, 0.1667, 0.1091], ["C", 0.1667, 0.6667, 0.1227], ["C", 0.3333, 0.0, 0.1227], ["C", 0.1667, 0.1667, 0.1227], ["C", 0.3333, 0.5, 0.1227], ["C", 0.5, 0.8333, 0.1227], ["C", 0.5, 0.3333, 0.1227], ["C", 0.6667, 0.6667, 0.1227], ["C", 0.8333, 0.0, 0.1227], ["C", 0.6667, 0.1667, 0.1227], ["C", 0.8333, 0.5, 0.1227], ["C", 0.0, 0.8333, 0.1227], ["C", 0.0, 0.3333, 0.1227], ["Si", 0.1667, 0.6667, 0.1636], ["Si", 0.3333, 0.0, 0.1636], ["Si", 0.1667, 0.1667, 0.1636], ["Si", 0.3333, 0.5, 0.1636], ["Si", 0.5, 0.8333, 0.1636], ["Si", 0.5, 0.3333, 0.1636], ["Si", 0.6667, 0.6667, 0.1636], ["Si", 0.8333, 0.0, 0.1636], ["Si", 0.6667, 0.1667, 0.1636], ["Si", 0.8333, 0.5, 0.1636], ["Si", 0.0, 0.8333, 0.1636], ["Si", 0.0, 0.3333, 0.1636], ["C", 1.0, 0.5, 0.1771], ["C", 0.1667, 0.8333, 0.1771], ["C", 0.0, 0.0, 0.1771], ["C", 0.1667, 0.3333, 0.1771], ["C", 0.3333, 0.6667, 0.1771], ["C", 0.3333, 0.1667, 0.1771], ["C", 0.5, 0.5, 0.1771], ["C", 0.6667, 0.8333, 0.1771], ["C", 0.5, 1.0, 0.1771], ["C", 0.6667, 0.3333, 0.1771], ["C", 0.8333, 0.6667, 0.1771], ["C", 0.8333, 0.1667, 0.1771], ["Si", 1.0, 0.5, 0.2181], ["Si", 0.1667, 0.8333, 0.2181], ["Si", 0.0, 0.0, 0.2181], ["Si", 0.1667, 0.3333, 0.2181], ["Si", 0.3333, 0.6667, 0.2181], ["Si", 0.3333, 0.1667, 0.2181], ["Si", 0.5, 0.5, 0.2181], ["Si", 0.6667, 0.8333, 0.2181], ["Si", 0.5, 1.0, 0.2181], ["Si", 0.6667, 0.3333, 0.2181], ["Si", 0.8333, 0.6667, 0.2181], ["Si", 0.8333, 0.1667, 0.2181], ["C", 0.1667, 0.6667, 0.2318], ["C", 0.3333, 0.0, 0.2318], ["C", 0.1667, 0.1667, 0.2318], ["C", 0.3333, 0.5, 0.2318], ["C", 0.5, 0.8333, 0.2318], ["C", 0.5, 0.3333, 0.2318], ["C", 0.6667, 0.6667, 0.2318], ["C", 0.8333, 0.0, 0.2318], ["C", 0.6667, 0.1667, 0.2318], ["C", 0.8333, 0.5, 0.2318], ["C", 0.0, 0.8333, 0.2318], ["C", 0.0, 0.3333, 0.2318], ["H", 0.1667, 0.6667, 0.255], ["H", 0.3333, 0.0, 0.255], ["H", 0.1667, 0.1667, 0.255], ["H", 0.3333, 0.5, 0.255], ["H", 0.5, 0.8333, 0.255], ["H", 0.5, 0.3333, 0.255], ["H", 0.6667, 0.6667, 0.255], ["H", 0.8333, 0.0, 0.255], ["H", 0.6667, 0.1667, 0.255], ["H", 0.8333, 0.5, 0.255], ["H", 0.0, 0.8333, 0.255], ["H", 0.0, 0.3333, 0.255], ["O", 0.973, 0.3484, 0.6781], ["Y", 0.5288, 0.2908, 0.6659], ["O", 0.4935, 0.5012, 0.9644], ["O", 0.951, 0.5543, 0.797], ["O", 0.8246, 0.1803, 0.9668], ["O", 0.0859, 0.5982, 0.8552], ["Ga", 0.8207, 0.3111, 0.647], ["O", 0.8082, 0.6718, 0.8506], ["N", 0.6444, 0.5928, 0.9082], ["O", 0.0041, 0.0396, 0.9612], ["Ga", 0.2004, 0.9543, 0.8939], ["O", 0.6591, 0.1577, 0.9149], ["Ga", 0.8234, 0.6625, 0.8916], ["O", 0.7029, 0.83, 0.8107], ["O", 0.1662, 0.0389, 0.7448], ["Ga", 0.4468, 0.3363, 0.8167], ["Ga", 0.648, 0.3588, 0.7477], ["O", 0.5025, 0.014, 0.6283], ["Ga", 0.4844, 0.4227, 0.8908], ["Ga", 0.87, 0.8337, 0.8257], ["Ga", 0.6474, 0.4893, 0.9447], ["O", 0.4295, 0.661, 0.8447], ["O", 0.9914, 0.7303, 0.7353], ["O", 0.1296, 0.563, 0.7363], ["O", 0.6048, 0.8735, 0.9048], ["O", 0.9913, 0.4878, 0.6309], ["O", 0.1641, 0.3407, 0.6287], ["O", 0.5251, 0.8474, 0.6784], ["O", 0.8767, 0.8761, 0.6962], ["Ga", 0.2689, 0.5165, 0.7247], ["O", 0.1363, 0.711, 0.681], ["O", 0.168, 0.835, 0.9641], ["O", 0.337, 0.1873, 0.6288], ["O", 0.4819, 0.2994, 0.9195], ["Y", 0.6303, 0.834, 0.8579], ["O", 0.0202, 0.7792, 0.8996], ["Y", 0.4917, 0.6701, 0.933], ["Ga", 0.8271, 0.307, 0.9002], ["Ga", 0.2593, 0.3595, 0.7817], ["O", 0.6169, 0.6662, 0.6776], ["O", 0.3441, 0.1602, 0.9654], ["O", 0.457, 0.4772, 0.7921], ["Ga", 0.1753, 0.0498, 0.6506], ["O", 0.4949, 0.0023, 0.9647], ["Y", 0.1639, 0.7789, 0.8237], ["O", 0.3446, 0.6895, 0.9651], ["O", 0.9377, 0.0319, 0.7677], ["O", 0.123, 0.1534, 0.6795], ["Ga", 0.7821, 0.0091, 0.7875], ["Ga", 0.5276, 0.9979, 0.8922], ["O", 0.5251, 0.1834, 0.7651], ["Ga", 0.1529, 0.3247, 0.6671], ["Y", 0.2407, 0.2393, 0.9362], ["Y", 0.7764, 0.6503, 0.71], ["O", 0.6015, 0.9383, 0.7715], ["O", 0.7421, 0.5046, 0.6749], ["Ga", 0.1047, 0.0283, 0.7823], ["N", 0.3622, 0.9663, 0.9133], ["Ga", 0.1141, 0.5483, 0.6648], ["O", 0.6494, 0.3301, 0.9636], ["N", 0.824, 0.1916, 0.8029], ["Ga", 0.6954, 0.6056, 0.6483], ["Y", 0.555, 0.0814, 0.805], ["O", 0.8559, 0.4959, 0.8941], ["Ga", 0.0969, 0.4559, 0.9404], ["Y", 0.7747, 0.9501, 0.6635], ["Y", 0.8145, 0.0351, 0.9377], ["Y", 0.8207, 0.4554, 0.8379], ["Ga", 0.1512, 0.7302, 0.7212], ["N", 0.2396, 0.1963, 0.803], ["O", 0.8157, 0.346, 0.7385], ["O", 0.1741, 0.3333, 0.7439], ["Y", 0.0042, 0.0693, 0.7218], ["O", 0.1603, 0.1016, 0.8991], ["O", 0.5135, 0.4991, 0.6302], ["O", 0.3378, 0.4528, 0.9071], ["O", 0.1701, 0.362, 0.9644], ["Y", 0.5461, 0.8777, 0.7264], ["O", 0.666, 0.8374, 0.9636], ["Ga", 0.4983, 0.1504, 0.9409], ["O", 0.3324, 0.6769, 0.6322], ["O", 0.2048, 0.954, 0.8533], ["Y", 0.9981, 0.4038, 0.7721], ["O", 0.7907, 0.0697, 0.7107], ["O", 0.7296, 0.5553, 0.7564], ["O", 0.3443, 0.8849, 0.7217], ["O", 0.8292, 0.1573, 0.6294], ["O", 0.6019, 0.3099, 0.8216], ["O", 0.9811, 0.2983, 0.9156], ["O", 0.2084, 0.4962, 0.7939], ["O", 0.3615, 0.8517, 0.8028], ["Y", 0.1642, 0.1443, 0.8519], ["O", 0.0923, 0.302, 0.85], ["Ga", 0.9034, 0.1908, 0.839], ["Ga", 0.0614, 0.6301, 0.8942], ["N", 0.0041, 0.8375, 0.7988], ["O", 0.8201, 0.2757, 0.861], ["O", 0.5313, 0.3264, 0.7148], ["O", 0.682, 0.2136, 0.6768], ["O", 0.6562, 0.8107, 0.6281], ["Ga", 0.8122, 0.2503, 0.7059], ["Ga", 0.9142, 0.6748, 0.7724], ["Ga", 0.4512, 0.6564, 0.662], ["O", 0.3952, 0.3499, 0.8557], ["O", 0.1809, 0.8796, 0.6302], ["O", 0.8059, 0.6436, 0.9629], ["O", 0.9958, 0.5033, 0.965], ["N", 0.271, 0.5148, 0.6821], ["N", 0.2068, 0.6247, 0.9152], ["Ga", 0.2855, 0.8039, 0.9409], ["O", 0.437, 0.6575, 0.7421], ["O", 0.001, 0.0046, 0.6304], ["Y", 0.3544, 0.8931, 0.6619], ["O", 0.9044, 0.0023, 0.8483], ["Y", 0.2401, 0.5079, 0.8681], ["Y", 0.3683, 0.1019, 0.728], ["Y", 0.4418, 0.6902, 0.7937], ["O", 0.566, 0.9948, 0.8535], ["O", 0.3253, 0.0712, 0.6789], ["O", 0.6793, 0.3374, 0.6271], ["O", 0.8525, 0.6879, 0.6265]]}, "structure_after_r2scan": {"lattice_angstrom": [[9.228, 5.328, 0.0], [-9.228, 5.328, 0.0], [0.0, 0.0, 46.17]], "sites_fractional": [["Si", 1.0, 0.4984, 0.5935], ["Si", 0.1686, 0.8386, 0.5947], ["Si", 0.9992, 0.999, 0.5942], ["Si", 0.1647, 0.3335, 0.5936], ["Si", 0.3324, 0.6661, 0.5946], ["Si", 0.3335, 0.1687, 0.5938], ["Si", 0.5024, 0.5009, 0.5934], ["Si", 0.6636, 0.8294, 0.5934], ["Si", 0.5005, 0.0051, 0.5947], ["Si", 0.6675, 0.3341, 0.5913], ["Si", 0.8373, 0.6722, 0.5922], ["Si", 0.8332, 0.1667, 0.5934], ["C", 0.1665, 0.6682, 0.5816], ["C", 0.3339, 0.0027, 0.58], ["C", 0.1658, 0.1673, 0.5807], ["C", 0.3344, 0.5008, 0.5809], ["C", 0.4978, 0.8344, 0.5811], ["C", 0.4996, 0.334, 0.5799], ["C", 0.6668, 0.6656, 0.5791], ["C", 0.8325, 0.9987, 0.5808], ["C", 0.667, 0.1673, 0.5795], ["C", 0.8357, 0.5022, 0.5798], ["C", 0.0033, 0.8365, 0.5797], ["C", 0.0001, 0.3338, 0.5795], ["Si", 0.1667, 0.6672, 0.5396], ["Si", 0.3333, 0.0004, 0.5393], ["Si", 0.1661, 0.1663, 0.5394], ["Si", 0.3338, 0.5005, 0.5394], ["Si", 0.4991, 0.8335, 0.5397], ["Si", 0.4995, 0.3332, 0.5389], ["Si", 0.6664, 0.6663, 0.5388], ["Si", 0.8333, 0.9996, 0.5395], ["Si", 0.6664, 0.1662, 0.5389], ["Si", 0.8342, 0.5004, 0.5388], ["Si", 0.0009, 0.8343, 0.539], ["Si", 0.9998, 0.3333, 0.5389], ["C", 0.1667, 0.5, 0.5255], ["C", 0.3333, 0.8333, 0.5255], ["C", 0.1667, 1.0, 0.5255], ["C", 0.3333, 0.3333, 0.5255], ["C", 0.5, 0.6667, 0.5255], ["C", 0.5, 0.1667, 0.5255], ["C", 0.6667, 0.5, 0.5255], ["C", 0.8333, 0.8333, 0.5255], ["C", 0.6667, 1.0, 0.5255], ["C", 0.8333, 0.3333, 0.5255], ["C", 0.0, 0.6667, 0.5255], ["C", 0.0, 0.1667, 0.5255], ["Si", 0.1667, 0.5, 0.4845], ["Si", 0.3333, 0.8333, 0.4845], ["Si", 0.1667, 1.0, 0.4845], ["Si", 0.3333, 0.3333, 0.4845], ["Si", 0.5, 0.6667, 0.4845], ["Si", 0.5, 0.1667, 0.4845], ["Si", 0.6667, 0.5, 0.4845], ["Si", 0.8333, 0.8333, 0.4845], ["Si", 0.6667, 1.0, 0.4845], ["Si", 0.8333, 0.3333, 0.4845], ["Si", 0.0, 0.6667, 0.4845], ["Si", 0.0, 0.1667, 0.4845], ["C", 0.1667, 0.6667, 0.4708], ["C", 0.3333, 0.0, 0.4708], ["C", 0.1667, 0.1667, 0.4708], ["C", 0.3333, 0.5, 0.4708], ["C", 0.5, 0.8333, 0.4708], ["C", 0.5, 0.3333, 0.4708], ["C", 0.6667, 0.6667, 0.4708], ["C", 0.8333, 0.0, 0.4708], ["C", 0.6667, 0.1667, 0.4708], ["C", 0.8333, 0.5, 0.4708], ["C", 0.0, 0.8333, 0.4708], ["C", 0.0, 0.3333, 0.4708], ["Si", 0.1667, 0.6667, 0.4299], ["Si", 0.3333, 0.0, 0.4299], ["Si", 0.1667, 0.1667, 0.4299], ["Si", 0.3333, 0.5, 0.4299], ["Si", 0.5, 0.8333, 0.4299], ["Si", 0.5, 0.3333, 0.4299], ["Si", 0.6667, 0.6667, 0.4299], ["Si", 0.8333, 0.0, 0.4299], ["Si", 0.6667, 0.1667, 0.4299], ["Si", 0.8333, 0.5, 0.4299], ["Si", 0.0, 0.8333, 0.4299], ["Si", 0.0, 0.3333, 0.4299], ["C", 1.0, 0.5, 0.4164], ["C", 0.1667, 0.8333, 0.4164], ["C", 0.0, 0.0, 0.4164], ["C", 0.1667, 0.3333, 0.4164], ["C", 0.3333, 0.6667, 0.4164], ["C", 0.3333, 0.1667, 0.4164], ["C", 0.5, 0.5, 0.4164], ["C", 0.6667, 0.8333, 0.4164], ["C", 0.5, 1.0, 0.4164], ["C", 0.6667, 0.3333, 0.4164], ["C", 0.8333, 0.6667, 0.4164], ["C", 0.8333, 0.1667, 0.4164], ["Si", 1.0, 0.5, 0.3754], ["Si", 0.1667, 0.8333, 0.3754], ["Si", 0.0, 0.0, 0.3754], ["Si", 0.1667, 0.3333, 0.3754], ["Si", 0.3333, 0.6667, 0.3754], ["Si", 0.3333, 0.1667, 0.3754], ["Si", 0.5, 0.5, 0.3754], ["Si", 0.6667, 0.8333, 0.3754], ["Si", 0.5, 1.0, 0.3754], ["Si", 0.6667, 0.3333, 0.3754], ["Si", 0.8333, 0.6667, 0.3754], ["Si", 0.8333, 0.1667, 0.3754], ["C", 0.1667, 0.6667, 0.3618], ["C", 0.3333, 0.0, 0.3618], ["C", 0.1667, 0.1667, 0.3618], ["C", 0.3333, 0.5, 0.3618], ["C", 0.5, 0.8333, 0.3618], ["C", 0.5, 0.3333, 0.3618], ["C", 0.6667, 0.6667, 0.3618], ["C", 0.8333, 0.0, 0.3618], ["C", 0.6667, 0.1667, 0.3618], ["C", 0.8333, 0.5, 0.3618], ["C", 0.0, 0.8333, 0.3618], ["C", 0.0, 0.3333, 0.3618], ["H", 0.1667, 0.6667, 0.3386], ["H", 0.3333, 0.0, 0.3386], ["H", 0.1667, 0.1667, 0.3386], ["H", 0.3333, 0.5, 0.3386], ["H", 0.5, 0.8333, 0.3386], ["H", 0.5, 0.3333, 0.3386], ["H", 0.6667, 0.6667, 0.3386], ["H", 0.8333, 0.0, 0.3386], ["H", 0.6667, 0.1667, 0.3386], ["H", 0.8333, 0.5, 0.3386], ["H", 0.0, 0.8333, 0.3386], ["H", 0.0, 0.3333, 0.3386], ["Si", 0.9982, 0.4969, 0.9997], ["Si", 0.1655, 0.8301, 0.999], ["Si", 0.9991, 0.0025, 0.9973], ["Si", 0.1665, 0.3344, 0.0002], ["Si", 0.3341, 0.6688, 0.0011], ["Si", 0.3339, 0.1611, 0.0008], ["Si", 0.4994, 0.4974, 0.0009], ["Si", 0.6638, 0.8287, 0.9998], ["Si", 0.5, 0.9991, 0.0006], ["Si", 0.6645, 0.3297, 0.9997], ["Si", 0.8324, 0.6644, 0.9989], ["Si", 0.831, 0.1665, 0.001], ["C", 0.1652, 0.6644, 0.0135], ["C", 0.3317, 0.9956, 0.0141], ["C", 0.1671, 0.1665, 0.0124], ["C", 0.3337, 0.5004, 0.0133], ["C", 0.5007, 0.8331, 0.0139], ["C", 0.4991, 0.331, 0.0137], ["C", 0.6661, 0.6644, 0.0136], ["C", 0.8317, 0.9975, 0.0129], ["C", 0.665, 0.1664, 0.0141], ["C", 0.8318, 0.4976, 0.0129], ["C", 0.9992, 0.8342, 0.0115], ["C", 0.0002, 0.3322, 0.0139], ["Si", 0.1663, 0.6664, 0.0544], ["Si", 0.3328, 0.9988, 0.0546], ["Si", 0.1662, 0.1662, 0.054], ["Si", 0.3334, 0.5001, 0.0546], ["Si", 0.5003, 0.8336, 0.0546], ["Si", 0.5001, 0.3329, 0.0546], ["Si", 0.6668, 0.6665, 0.0544], ["Si", 0.8331, 0.999, 0.054], ["Si", 0.6662, 0.1669, 0.0547], ["Si", 0.8329, 0.4994, 0.0541], ["Si", 0.9997, 0.8338, 0.0535], ["Si", 0.0002, 0.3333, 0.0546], ["C", 0.1667, 0.5, 0.0681], ["C", 0.3333, 0.8333, 0.0681], ["C", 0.1667, 1.0, 0.0681], ["C", 0.3333, 0.3333, 0.0681], ["C", 0.5, 0.6667, 0.0681], ["C", 0.5, 0.1667, 0.0681], ["C", 0.6667, 0.5, 0.0681], ["C", 0.8333, 0.8333, 0.0681], ["C", 0.6667, 1.0, 0.0681], ["C", 0.8333, 0.3333, 0.0681], ["C", 0.0, 0.6667, 0.0681], ["C", 0.0, 0.1667, 0.0681], ["Si", 0.1667, 0.5, 0.1091], ["Si", 0.3333, 0.8333, 0.1091], ["Si", 0.1667, 1.0, 0.1091], ["Si", 0.3333, 0.3333, 0.1091], ["Si", 0.5, 0.6667, 0.1091], ["Si", 0.5, 0.1667, 0.1091], ["Si", 0.6667, 0.5, 0.1091], ["Si", 0.8333, 0.8333, 0.1091], ["Si", 0.6667, 1.0, 0.1091], ["Si", 0.8333, 0.3333, 0.1091], ["Si", 0.0, 0.6667, 0.1091], ["Si", 0.0, 0.1667, 0.1091], ["C", 0.1667, 0.6667, 0.1227], ["C", 0.3333, 0.0, 0.1227], ["C", 0.1667, 0.1667, 0.1227], ["C", 0.3333, 0.5, 0.1227], ["C", 0.5, 0.8333, 0.1227], ["C", 0.5, 0.3333, 0.1227], ["C", 0.6667, 0.6667, 0.1227], ["C", 0.8333, 0.0, 0.1227], ["C", 0.6667, 0.1667, 0.1227], ["C", 0.8333, 0.5, 0.1227], ["C", 0.0, 0.8333, 0.1227], ["C", 0.0, 0.3333, 0.1227], ["Si", 0.1667, 0.6667, 0.1636], ["Si", 0.3333, 0.0, 0.1636], ["Si", 0.1667, 0.1667, 0.1636], ["Si", 0.3333, 0.5, 0.1636], ["Si", 0.5, 0.8333, 0.1636], ["Si", 0.5, 0.3333, 0.1636], ["Si", 0.6667, 0.6667, 0.1636], ["Si", 0.8333, 0.0, 0.1636], ["Si", 0.6667, 0.1667, 0.1636], ["Si", 0.8333, 0.5, 0.1636], ["Si", 0.0, 0.8333, 0.1636], ["Si", 0.0, 0.3333, 0.1636], ["C", 1.0, 0.5, 0.1771], ["C", 0.1667, 0.8333, 0.1771], ["C", 0.0, 0.0, 0.1771], ["C", 0.1667, 0.3333, 0.1771], ["C", 0.3333, 0.6667, 0.1771], ["C", 0.3333, 0.1667, 0.1771], ["C", 0.5, 0.5, 0.1771], ["C", 0.6667, 0.8333, 0.1771], ["C", 0.5, 1.0, 0.1771], ["C", 0.6667, 0.3333, 0.1771], ["C", 0.8333, 0.6667, 0.1771], ["C", 0.8333, 0.1667, 0.1771], ["Si", 1.0, 0.5, 0.2181], ["Si", 0.1667, 0.8333, 0.2181], ["Si", 0.0, 0.0, 0.2181], ["Si", 0.1667, 0.3333, 0.2181], ["Si", 0.3333, 0.6667, 0.2181], ["Si", 0.3333, 0.1667, 0.2181], ["Si", 0.5, 0.5, 0.2181], ["Si", 0.6667, 0.8333, 0.2181], ["Si", 0.5, 1.0, 0.2181], ["Si", 0.6667, 0.3333, 0.2181], ["Si", 0.8333, 0.6667, 0.2181], ["Si", 0.8333, 0.1667, 0.2181], ["C", 0.1667, 0.6667, 0.2318], ["C", 0.3333, 0.0, 0.2318], ["C", 0.1667, 0.1667, 0.2318], ["C", 0.3333, 0.5, 0.2318], ["C", 0.5, 0.8333, 0.2318], ["C", 0.5, 0.3333, 0.2318], ["C", 0.6667, 0.6667, 0.2318], ["C", 0.8333, 0.0, 0.2318], ["C", 0.6667, 0.1667, 0.2318], ["C", 0.8333, 0.5, 0.2318], ["C", 0.0, 0.8333, 0.2318], ["C", 0.0, 0.3333, 0.2318], ["H", 0.1667, 0.6667, 0.255], ["H", 0.3333, 0.0, 0.255], ["H", 0.1667, 0.1667, 0.255], ["H", 0.3333, 0.5, 0.255], ["H", 0.5, 0.8333, 0.255], ["H", 0.5, 0.3333, 0.255], ["H", 0.6667, 0.6667, 0.255], ["H", 0.8333, 0.0, 0.255], ["H", 0.6667, 0.1667, 0.255], ["H", 0.8333, 0.5, 0.255], ["H", 0.0, 0.8333, 0.255], ["H", 0.0, 0.3333, 0.255], ["O", 0.9905, 0.321, 0.6773], ["Y", 0.5195, 0.2158, 0.6646], ["O", 0.5034, 0.4956, 0.9646], ["O", 0.9563, 0.5051, 0.7954], ["O", 0.8263, 0.1693, 0.9663], ["O", 0.0925, 0.5536, 0.8533], ["Ga", 0.8346, 0.3207, 0.65], ["O", 0.8081, 0.6204, 0.8482], ["N", 0.6445, 0.5493, 0.9083], ["O", 0.9995, 0.024, 0.9616], ["Ga", 0.1908, 0.9094, 0.8936], ["O", 0.6499, 0.1204, 0.9137], ["Ga", 0.8172, 0.6126, 0.8889], ["O", 0.703, 0.7866, 0.8092], ["O", 0.1773, 0.9922, 0.7453], ["Ga", 0.4504, 0.295, 0.8176], ["Ga", 0.661, 0.3131, 0.7436], ["O", 0.4964, 0.0174, 0.6299], ["Ga", 0.4797, 0.3805, 0.8919], ["Ga", 0.8665, 0.7834, 0.824], ["Ga", 0.6676, 0.4947, 0.9471], ["O", 0.435, 0.6256, 0.843], ["O", 0.0209, 0.6862, 0.7355], ["O", 0.1492, 0.5147, 0.7357], ["O", 0.6, 0.8354, 0.9036], ["O", 0.9963, 0.485, 0.63], ["O", 0.1619, 0.3451, 0.6288], ["O", 0.5318, 0.7909, 0.6776], ["O", 0.9168, 0.8382, 0.6959], ["Ga", 0.288, 0.4705, 0.7224], ["O", 0.1547, 0.6662, 0.6795], ["O", 0.1661, 0.8216, 0.9639], ["O", 0.332, 0.1721, 0.6298], ["O", 0.4388, 0.226, 0.9144], ["Y", 0.6309, 0.8027, 0.8568], ["O", 0.0135, 0.7292, 0.8976], ["Y", 0.4757, 0.6381, 0.933], ["Ga", 0.8195, 0.2613, 0.8981], ["Ga", 0.2714, 0.3147, 0.7803], ["O", 0.6535, 0.6242, 0.6767], ["O", 0.3396, 0.1504, 0.9654], ["O", 0.4659, 0.4348, 0.7921], ["Ga", 0.1778, 0.014, 0.6502], ["O", 0.5024, 0.9998, 0.9653], ["Y", 0.1698, 0.7378, 0.8228], ["O", 0.343, 0.6758, 0.965], ["O", 0.9482, 0.9966, 0.7671], ["O", 0.1317, 0.1196, 0.6785], ["Ga", 0.7864, 0.9666, 0.7859], ["Ga", 0.5159, 0.9557, 0.8921], ["O", 0.5379, 0.1477, 0.7643], ["Ga", 0.1556, 0.2881, 0.666], ["Y", 0.2156, 0.1945, 0.9347], ["Y", 0.8238, 0.6141, 0.7067], ["O", 0.6073, 0.8957, 0.7695], ["O", 0.7874, 0.4573, 0.6728], ["Ga", 0.1096, 0.9832, 0.7822], ["N", 0.3497, 0.9182, 0.9132], ["Ga", 0.152, 0.5233, 0.6568], ["O", 0.6482, 0.3237, 0.9629], ["N", 0.8259, 0.1473, 0.8017], ["Ga", 0.7035, 0.5328, 0.6467], ["Y", 0.5586, 0.0402, 0.8038], ["O", 0.8526, 0.4489, 0.8897], ["Ga", 0.0796, 0.4174, 0.9409], ["Y", 0.8016, 0.8925, 0.6627], ["Y", 0.8017, 0.0105, 0.9387], ["Y", 0.8239, 0.4059, 0.836], ["Ga", 0.1738, 0.6797, 0.7193], ["N", 0.2463, 0.1516, 0.8027], ["O", 0.8256, 0.2913, 0.7364], ["O", 0.1945, 0.2868, 0.7419], ["Y", 0.0263, 0.0349, 0.7214], ["O", 0.1364, 0.0469, 0.8982], ["O", 0.5147, 0.4983, 0.63], ["O", 0.3364, 0.4199, 0.9062], ["O", 0.1727, 0.3433, 0.9639], ["Y", 0.564, 0.828, 0.7243], ["O", 0.6563, 0.8194, 0.9639], ["Ga", 0.489, 0.1268, 0.9406], ["O", 0.3228, 0.6568, 0.6313], ["O", 0.2044, 0.909, 0.8528], ["Y", 0.0071, 0.3578, 0.7704], ["O", 0.8097, 0.0209, 0.7072], ["O", 0.7486, 0.5113, 0.7517], ["O", 0.3652, 0.841, 0.7198], ["O", 0.8333, 0.171, 0.6284], ["O", 0.6012, 0.2625, 0.8228], ["O", 0.9728, 0.2585, 0.9157], ["O", 0.2143, 0.4458, 0.7932], ["O", 0.3656, 0.811, 0.801], ["Y", 0.1649, 0.0993, 0.8514], ["O", 0.0928, 0.2555, 0.8495], ["Ga", 0.9071, 0.1451, 0.8373], ["Ga", 0.0593, 0.5838, 0.8915], ["N", 0.0046, 0.7902, 0.7977], ["O", 0.8199, 0.2246, 0.8596], ["O", 0.5359, 0.2716, 0.712], ["O", 0.6899, 0.1718, 0.6763], ["O", 0.6527, 0.8085, 0.628], ["Ga", 0.8296, 0.2024, 0.7028], ["Ga", 0.9262, 0.6291, 0.7708], ["Ga", 0.4787, 0.6087, 0.6609], ["O", 0.3915, 0.3152, 0.8556], ["O", 0.1788, 0.8558, 0.6304], ["O", 0.8197, 0.6505, 0.9637], ["O", 0.9967, 0.4906, 0.9645], ["N", 0.2943, 0.4758, 0.6801], ["N", 0.1957, 0.582, 0.9157], ["Ga", 0.2581, 0.7584, 0.9403], ["O", 0.4508, 0.6119, 0.7415], ["O", 0.0028, 0.9921, 0.6303], ["Y", 0.3668, 0.8499, 0.6616], ["O", 0.9044, 0.9549, 0.8463], ["Y", 0.2473, 0.4639, 0.8653], ["Y", 0.3781, 0.051, 0.7284], ["Y", 0.448, 0.6469, 0.792], ["O", 0.5559, 0.9532, 0.8529], ["O", 0.3206, 0.0193, 0.6792], ["O", 0.6724, 0.3428, 0.6273], ["O", 0.8432, 0.683, 0.6275]]}, "definitions": "The barrier for holes is the channel's valence edge less the insulator's, and that for electrons is the insulator's conduction edge less the channel's. By our own rule, the glass's valence edge passes over one filled level for every 20 anions, which in oxides usually puts it 0.2 to 0.7 eV under the highest, and with nitrogen can put it further. Its conduction edge passes over up to as many empty levels that are spread over fewer than ten atoms.", "run_times": ["r²SCAN and HSE06 on the channel's crystal (8 atoms): 8 s on 16 vCPUs (Intel Xeon).", "melt, quench and vibrations of the glass with PET-MAD, 6 runs (114 atoms): 1,025 to 2,283 s each on 4 vCPUs (AMD EPYC, Intel Xeon).", "r²SCAN relaxation of the glass in the DFT code, 6 runs (114 atoms): 193 to 865 s each on 16 vCPUs (AMD EPYC, Intel Xeon).", "levels of the glass in the DFT code, once with HSE06 and twice with dielectric-dependent PBE0, 6 runs (114 atoms): 347 to 786 s each on 16 vCPUs (AMD EPYC).", "melt and quench of the insulator on the channel with PET-MAD, 10 runs (289 atoms): 1,306 to 3,503 s each on 16 vCPUs (AMD EPYC).", "r²SCAN relaxation of the stack in the DFT code, 10 runs (385 atoms): 258 to 488 s each on 16 vCPUs (AMD EPYC, Intel Xeon)."]}